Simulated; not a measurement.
{"series": "Kinks in the A step (close-packed, with a square microfacet) on Al(111)", "what_changes": "the kinks' spacing", "about": "These values are gathered from the members' own records, and the series may have further members that aren't given here. A pair of members is compared in the methods that have both. The methods disagree on it if two put it in opposite orders, each by more than any stated margin, and it's otherwise too close to tell if one is within that margin. Signs are counted likewise. A percentage is null where the mean size is within the margin. Agreement between methods doesn't show that they're right.", "quantities": [{"quantity": "the kink's energy, in meV", "methods_and_checks": ["Single points in VASP on PBEsol's structures, each stretched to the method's own bulk lattice, at 0 K and with no reconstruction. The slabs are about 24 Å thick, with 0.6 eV of smearing. The k-mesh is about 1.4 times as dense each way as our usual one. The method missed our check against ten measured kink energies: r²SCAN+rVV10 was within about 35% on Cu, Ag and Ni, up to 53% high on Pt, and far off on Pb. It was far off on TiN too, in a comparison that isn't like for like."], "members": [{"member": "7.1 Å", "r²SCAN+rVV10": 105.0, "PBEsol": 112.0, "RPBE": 91.0, "LDA": 107.0}, {"member": "9.9 Å", "note": "A numerical check moves PBEsol's 106 meV by 16 meV, so the values may be off by about as much.", "r²SCAN+rVV10": 97.0, "PBEsol": 106.0, "RPBE": 85.0, "LDA": 101.0}, {"member": "12.8 Å", "note": "A numerical check moves PBEsol's 103 meV by 17 meV, so the values may be off by about as much.", "r²SCAN+rVV10": 93.0, "PBEsol": 103.0, "RPBE": 81.0, "LDA": 97.0}], "agreement": {"margin": 15.0, "all methods": {"on_each_member's_sign": {"agree": 3, "disagree": 0}, "on_each_pair's_order": {"agree": 0, "disagree": 0, "too_close_to_tell": 3}}, "PBEsol against r²SCAN+rVV10": {"on_each_member's_sign": {"agree": 3, "disagree": 0}, "on_each_pair's_order": {"agree": 0, "disagree": 0, "too_close_to_tell": 3}, "mean_difference": 8.67, "mean_absolute_difference_as_percent_of_the_mean_size": 8.8, "mean_absolute_difference_in_changes_between_members_as_percent_of_their_mean_size": null}, "RPBE against r²SCAN+rVV10": {"on_each_member's_sign": {"agree": 3, "disagree": 0}, "on_each_pair's_order": {"agree": 0, "disagree": 0, "too_close_to_tell": 3}, "mean_difference": -12.7, "mean_absolute_difference_as_percent_of_the_mean_size": 12.9, "mean_absolute_difference_in_changes_between_members_as_percent_of_their_mean_size": null}, "LDA against r²SCAN+rVV10": {"on_each_member's_sign": {"agree": 3, "disagree": 0}, "on_each_pair's_order": {"agree": 0, "disagree": 0, "too_close_to_tell": 3}, "mean_difference": 3.33, "mean_absolute_difference_as_percent_of_the_mean_size": 3.4, "mean_absolute_difference_in_changes_between_members_as_percent_of_their_mean_size": null}}}]}